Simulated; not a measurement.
{"series": "The inversion domain boundary of the type IDB* on (1 0 -1 0) in wurtzite crystals", "what_changes": "the crystal", "about": "These values are gathered from the members' own records, and the series may have further members that aren't given here. A pair of members is compared in the methods that have both. The methods disagree on it if two put it in opposite orders, each by more than any stated margin, and it's otherwise too close to tell if one is within that margin. Signs are counted likewise. A percentage is null where the mean size is within the margin. Agreement between methods doesn't show that they're right.", "quantities": [{"quantity": "the fault's energy, in mJ/m²", "methods_and_checks": ["r²SCAN relaxed a member in the DFT code, with plane waves and PAW, and any other functional is a single point on that structure, scaled to its own volume but for HSE06 and TASK. Boundaries of this sort haven't been checked against measurements."], "members": [{"member": "BeO", "r2SCAN": 215.0, "HSE06": 196.0, "PBEsol": 223.0, "LDA": 250.0}, {"member": "BN", "r2SCAN": 814.0, "HSE06": 793.0, "PBEsol": 825.0, "LDA": 877.0}, {"member": "AlN", "r2SCAN": 245.0, "HSE06": 242.0, "PBEsol": 252.0, "LDA": 265.0}, {"member": "SiC", "r2SCAN": 466.0, "HSE06": 473.0, "PBEsol": 478.0, "LDA": 496.0}, {"member": "ZnO", "r2SCAN": 167.0, "HSE06": 151.0, "PBEsol": 163.0, "LDA": 189.0}, {"member": "ZnS", "r2SCAN": 155.0, "HSE06": 146.0, "PBEsol": 156.0, "LDA": 179.0}, {"member": "GaN", "r2SCAN": 323.0, "HSE06": 308.0, "PBEsol": 321.0, "LDA": 351.0}, {"member": "GaP", "r2SCAN": 251.0, "HSE06": 245.0, "PBEsol": 240.0, "LDA": 260.0}, {"member": "GaAs", "r2SCAN": 212.0, "HSE06": 207.0, "PBEsol": 198.0, "LDA": 216.0}, {"member": "CdS", "r2SCAN": 104.0, "HSE06": 94.3, "PBEsol": 104.0, "LDA": 123.0}, {"member": "CdSe", "r2SCAN": 93.6, "HSE06": 86.5, "PBEsol": 93.2, "LDA": 110.0}, {"member": "InN", "r2SCAN": 209.0, "HSE06": 194.0, "PBEsol": 207.0, "LDA": 228.0}, {"member": "InP", "r2SCAN": 176.0, "HSE06": 166.0, "PBEsol": 169.0, "LDA": 186.0}, {"member": "InAs", "r2SCAN": 152.0, "HSE06": 145.0, "PBEsol": 143.0, "LDA": 158.0}], "agreement": {"margin": 2.0, "all methods": {"on_each_member's_sign": {"agree": 14, "disagree": 0}, "on_each_pair's_order": {"agree": 85, "disagree": 4, "too_close_to_tell": 2}}, "HSE06 against r2SCAN": {"on_each_member's_sign": {"agree": 14, "disagree": 0}, "on_each_pair's_order": {"agree": 88, "disagree": 1, "too_close_to_tell": 2}, "mean_difference": -9.7, "mean_absolute_difference_as_percent_of_the_mean_size": 4.2, "mean_absolute_difference_in_changes_between_members_as_percent_of_their_mean_size": 4.7}, "PBEsol against r2SCAN": {"on_each_member's_sign": {"agree": 14, "disagree": 0}, "on_each_pair's_order": {"agree": 89, "disagree": 2}, "mean_difference": -0.743, "mean_absolute_difference_as_percent_of_the_mean_size": 2.5, "mean_absolute_difference_in_changes_between_members_as_percent_of_their_mean_size": 5.4}, "LDA against r2SCAN": {"on_each_member's_sign": {"agree": 14, "disagree": 0}, "on_each_pair's_order": {"agree": 88, "disagree": 3}, "mean_difference": 21.8, "mean_absolute_difference_as_percent_of_the_mean_size": 8.5, "mean_absolute_difference_in_changes_between_members_as_percent_of_their_mean_size": 9.0}}}, {"quantity": "the narrowing of the gap in the repeated cell, in eV", "methods_and_checks": ["Repeating the fault confines an edge that it doesn't bind, which lessens a narrowing or makes it negative. A lone fault has no such part. r²SCAN relaxed a member in the DFT code, with plane waves and PAW, and any other functional is a single point on that structure, scaled to its own volume but for HSE06 and TASK. Against 12 measured falls of an exciton's energy at stacking faults, HSE06's narrowing had a median error of 23% (0.03 eV). It was within 15% for six of seven faults in 4H-SiC and 78% too large for the (4,1) fault, and 31 to 52% too small in GaN, ZnO and GaAs. Other boundaries' levels weren't checked. Cells half as long again moved five narrowings by 0.02 eV (14%) on average, and more than doubled 3C-SiC's, which is polar."], "members": [{"member": "BeO", "HSE06": 0.052, "r2SCAN": 0.058, "TASK": 0.047}, {"member": "BN", "HSE06": 0.009, "r2SCAN": 0.01, "TASK": 0.003}, {"member": "AlN", "HSE06": 0.085, "r2SCAN": 0.088, "TASK": 0.085}, {"member": "SiC", "HSE06": -0.006, "r2SCAN": -0.006, "TASK": -0.011}, {"member": "ZnO", "HSE06": 0.006, "r2SCAN": 0.011, "TASK": 0.011}, {"member": "ZnS", "HSE06": -0.019, "r2SCAN": -0.016, "TASK": -0.02}, {"member": "GaN", "HSE06": -0.001, "r2SCAN": 0.001, "TASK": 0.007}, {"member": "GaP", "HSE06": -0.004, "r2SCAN": -0.002, "TASK": 0.038}, {"member": "GaAs", "HSE06": -0.036, "r2SCAN": -0.035, "TASK": -0.004}, {"member": "CdS", "HSE06": -0.01, "r2SCAN": -0.009, "TASK": -0.01}, {"member": "CdSe", "HSE06": -0.017, "r2SCAN": -0.015, "TASK": -0.012}, {"member": "InN", "HSE06": -0.007, "r2SCAN": 0.0, "TASK": -0.002}, {"member": "InP", "HSE06": -0.033, "r2SCAN": -0.03, "TASK": -0.031}, {"member": "InAs", "HSE06": -0.032, "r2SCAN": -0.027, "TASK": -0.029}], "agreement": {"margin": 0.01, "all methods": {"on_each_member's_sign": {"agree": 6, "disagree": 0, "too_close_to_tell": 8}, "on_each_pair's_order": {"agree": 58, "disagree": 3, "too_close_to_tell": 30}}, "r2SCAN against HSE06": {"on_each_member's_sign": {"agree": 7, "disagree": 0, "too_close_to_tell": 7}, "on_each_pair's_order": {"agree": 67, "disagree": 0, "too_close_to_tell": 24}, "mean_difference": 0.00293, "mean_absolute_difference_as_percent_of_the_mean_size": 12.9, "mean_absolute_difference_in_changes_between_members_as_percent_of_their_mean_size": 7.0}, "TASK against HSE06": {"on_each_member's_sign": {"agree": 6, "disagree": 0, "too_close_to_tell": 8}, "on_each_pair's_order": {"agree": 58, "disagree": 2, "too_close_to_tell": 31}, "mean_difference": 0.00607, "mean_absolute_difference_as_percent_of_the_mean_size": 37.5, "mean_absolute_difference_in_changes_between_members_as_percent_of_their_mean_size": 39.1}}}]}